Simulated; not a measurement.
{"formula": "YAgSe2", "space_group": "Cm", "property": "electric field gradients and quadrupole couplings", "method": {"name": "r²SCAN", "program": "dft", "known_error": "In our tests on 74 crystals, 83 quadrupole couplings of various elements lay typically 10% from the measured ones, and within 25% four times in five, though small ones can be far off."}, "notes": ["The gradients are for atoms at rest. Vzz is the tensor's principal value of largest size. A site's number counts its element's sites in the structure's order.", "The remaining notes are on the crystal's structure and ground state.", "r²SCAN puts Cu's and Ag's filled d levels too high, so such a compound's gap is typically 0.6 to 1.1 eV too narrow, and can close."], "caution": "Some of these results are doubtful; see the notes after them.", "values": {"sites": {"Ag1": {"Vzz_1e21_V_per_m2": 6.31, "asymmetry": 0.74, "Vzz_axis": "at 75° to its shortest bond (to Se)"}, "Ag2": {"Vzz_1e21_V_per_m2": 4.99, "asymmetry": 0.02, "Vzz_axis": "at 88° to its shortest bond (to Se)"}, "Y1": {"Vzz_1e21_V_per_m2": 1.6, "asymmetry": 0.26}, "Y2": {"Vzz_1e21_V_per_m2": -1.75, "asymmetry": 0.34}, "Se1": {"Vzz_1e21_V_per_m2": 9.33, "asymmetry": 0.67}, "Se2": {"Vzz_1e21_V_per_m2": -5.69, "asymmetry": 0.99}, "Se3": {"Vzz_1e21_V_per_m2": 8.82, "asymmetry": 0.44}, "Se4": {"Vzz_1e21_V_per_m2": 8.98, "asymmetry": 0.16}}}, "structure": {"cell": {"a": 13.427, "b": 5.606, "c": 5.725, "beta": 114.36}, "sites": [["Ag", "2a", 0, 0, 0], ["Ag", "2a", 0.2253, 0, 0.8988], ["Y", "2a", 0.4512, 0, 0.5572], ["Y", "2a", 0.6977, 0, 0.2916], ["Se", "2a", 0.2153, 0, 0.3665], ["Se", "2a", 0.4627, 0, 0.0632], ["Se", "2a", 0.6837, 0, 0.7867], ["Se", "2a", 0.9305, 0, 0.4892]], "relaxed_in": "r²SCAN", "starting_structure": "a calculated one from the Materials Project"}, "ground_state": {"method": "r²SCAN", "program": "dft", "energy_above_hull_meV_per_atom": 35, "magnetic_order": "none"}, "notes_on_the_results": {"notes": ["By Löwdin's projections, Ag1's d orbitals hold 9.91 electrons, and dxy + dx²−y² − (dxz + dyz)/2 − dz² is −0.02, with z along the axis of Vzz; Ag2's d orbitals hold 9.92 electrons, and dxy + dx²−y² − (dxz + dyz)/2 − dz² is −0.01, with z along the axis of Vzz. These counts move charge from anions to cations, so they compare only between sites with like neighbours, and to about 0.03 electron. A positive imbalance makes Vzz more positive, but uneven p orbitals, which aren't counted, often outweigh it.", "Where the asymmetry is near 1, Vzz's sign and axis say little.", "The remaining notes are on the crystal's structure and ground state.", "The crystal's relaxation moved far from the starting structure.", "The crystal's relaxation began in space group P1 with 8 atoms in the primitive cell, and ended within 0.03 Å of the higher symmetry of space group Cm.", "The crystal lies 35 meV per atom above another structure of this formula, one built by analogy with a form of YAgTe₂, in space group P-42_1m.", "Another structure of this formula, one from the Materials Project in space group P2_12_12_1, lies 25 meV per atom below the crystal."]}, "run_times": {"this_property": ["r²SCAN single point with electric field gradients (8 atoms, 225 k-points): 14 s on 16 vCPUs (Intel Xeon).", "r²SCAN single point (8 atoms, 225 k-points): 15 s on 16 vCPUs (AMD EPYC).", "Together these used 7.7 vCPU-minutes."]}}